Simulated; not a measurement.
{"formula": "Sr2LaMg2In2", "space_group": "R-3m", "property": "optical response and colour of a metal", "method": {"name": "r²SCAN", "program": "dft", "known_error": "In our tests on 21 metals, its reflectance near 633 nm missed the measured one by 4 percentage points in the median, but by 19 to 28 in copper, TiN and AuAl₂, and in an earlier test by 38 in VN."}, "notes": ["The spectrum is that of independent particles, without local fields or spin–orbit coupling. The free electrons' damping isn't calculated, but taken as 0.1 eV. The transitions between bands are smeared by 0.1 eV, and their lifetimes, which would smooth peaks and dips, are left out.", "A reflectance is a flat surface's at normal incidence, and the colour is that of its mirror reflection in daylight. They and ε are means over polarisations. The film is free-standing and has that mean ε, and the sunlight is AM1.5G. The sphere is far smaller than the wavelength, and a value for a range is a mean over photon energy. The dip is the lowest clear local minimum from 390 to 750 nm, and its place is only rough.", "These are the figures of the magnetic order that is given, and can change much with that order. The plasma energy and colour can be far off if the moments are false. r²SCAN misplaces the f levels of La, so the transitions from or to them are unreliable.", "The lowest plasmon is taken as the first energy at which ε₁ rises through zero with an ε₂ under 2, or under 5 if that zero is sharp. The strongest peak of energy loss can lie far higher. Over 8 eV ε₁ often grazes zero, so the plasmon can be many eV wide, and another zero could have counted. Its energy hasn't been tested against measurement.", "The remaining notes are on the crystal's structure and ground state.", "r²SCAN can give a metal moments that are too large, or that the real one lacks, and can choose the wrong order."], "caution": "The crystal's structure or ground state is in some doubt; see the notes after the results.", "structure": {"cell": {"a": 5.049, "c": 33.555}, "sites": [["Sr", "6c", 0, 0, 0.1178], ["La", "3a", 0, 0, 0], ["Mg", "6c", 0, 0, 0.3831], ["In", "6c", 0, 0, 0.2776]], "relaxed_in": "r²SCAN", "starting_structure": "a calculated one from the Alexandria database"}, "values": {"unscreened_plasma_energy_of_free_electrons_eV": 2.38, "least_unscreened_plasma_energy_over_polarisations_eV": 2.3, "polarisation_of_plasmon_and_onset": "none, as they are those of the mean ε", "lowest_plasmon_eV": 10.24, "interband_onset_eV": null, "reflectance_percent": {"450 nm": 53, "550 nm": 58, "633 nm": 53, "650 nm": 51}, "permittivity_at_633_nm": {"ε1": -1.2, "ε2": 17}, "dip_in_reflectance": {"wavelength_nm": 500, "reflectance_percent": 49}, "interband_ε2": {"0.5 eV": 27, "0.75 eV": 36, "1 eV": 36, "1.25 eV": 27, "1.5 eV": 20, "2 eV": 17, "3 eV": 6.8, "5 eV": 4.3}, "plasmonic_quality_−ε1/ε2_at_633_nm": 0.07, "colour_CIELAB": {"L*": 79, "a*": 0, "b*": 4, "C*": 4}, "sunlight_absorbed_by_an_opaque_piece_percent": 44, "daylight_through_a_10_nm_film_percent": 33, "width_of_hyperbolic_range_eV": 0.0, "absorption_of_a_small_sphere_in_water_um2_per_um3": {"400 to 700 nm": 27, "700 to 1350 nm": 6.4}, "mean_interband_ε2_from_800_to_2500_nm": 30}, "ground_state": {"method": "r²SCAN", "program": "dft", "energy_above_hull_meV_per_atom": 49, "magnetic_order": "ferromagnetic", "kind_of_order_is_decided_in_this_method": false}, "notes_on_the_results": {"notes": ["The free electrons' plasma energy is 2.38 eV (2.4 across c and 2.3 along c). The mean ε₁ first rises through zero at 0.35 eV, but with an ε₂ of 30 that is too damped to count as a plasmon. The lowest zero that is sharp, or has little loss, is the plasmon at 10.24 eV.", "Up to 8 eV, the mean ε₂ of the transitions between bands has local peaks of 40 at 0.9 eV and 6.3 at 4.5 eV. It is already over 1 at 0.3 eV, the lowest energy that is looked at, so no onset is given. A clear window, in which it stays under 1 just above the plasmon, is looked for only where the plasmon lies under 5 eV.", "At 633 nm, by axis, ε is 0.72 + 17i across c and −5.0 + 15i along c. Depending on the polarisation, it reflects 51% across c and 57% along c, a contrast of 6 points.", "Between 0.5 and 5 eV, a small sphere of it in water absorbs with its most prominent peak at 3.48 eV, where its cross-section for each volume is 65 μm² per μm³ and ε is −2.1 + 5.0i for the polarisation that absorbs most. By 5 eV that cross-section has risen further, to 119. The sphere's plasmon needs ε₁ near −3.5 and a small ε₂.", "From 0.99 eV to 1.18 eV, ε₁ is negative for one polarisation and positive for another, and that is the widest of several such stretches. But to count as hyperbolic it has to be larger in size than ε₂ in both, and no such range is 0.05 eV wide. Within that stretch it comes nearest at 1.11 eV, where ε is −3.1 + 30i across c and 4.3 + 39i along c.", "The remaining notes are on the crystal's structure and ground state.", "The magnetic order is undecided, since no order with opposed spins was tried."]}, "run_times": {"this_property": ["r²SCAN single point with independent-particle optics (7 atoms, 432 k-points, 127 bands, k·p interpolation between the k-points, spin-polarised): 59 s on 16 vCPUs (AMD EPYC)."]}}